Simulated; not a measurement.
{"formula": "Ca3Pt2Al2", "space_group": "Pbcm", "property": "Bader charges", "method": {"name": "r²SCAN, with Bader's analysis of the density", "program": "our DFT code", "known_error": "In our tests on over 100 crystals, our DFT code's and VASP's mean charges of an element differed by 0.01 e in the median, and by about 0.3 e at most, in perchlorates, where our DFT code's match a calculation with all the electrons."}, "notes": ["Sites are numbered by element in the order of the structure's list, and are given only where an element's atoms differ by 0.05 e or more.", "A Bader charge is not an oxidation state: in a salt it's usually smaller, and in an alloy it also counts how the atoms share the space.", "Our own script averages the atoms' charges, and gives any maximum of the density on a bond between two like atoms of a non-metal or metalloid to those atoms.", "Electrons between the atoms, as in an electride, count as an atom's unless the density has a maximum there.", "The values leave out spin–orbit coupling."], "structure": {"cell": {"a": 5.899, "b": 7.9, "c": 13.789}, "sites": [["Ca", "4d", 0.129, 0.2361, 0.25], ["Ca", "8e", 0.3579, 0.6063, 0.5973], ["Pt", "8e", 0.1401, 0.5282, 0.0929], ["Al", "4c", 0.1018, 0.25, 0], ["Al", "4d", 0.3453, 0.584, 0.25]], "relaxed_in": "r²SCAN", "starting_structure": "a calculated one from the Alexandria database"}, "values": {"mean_charges_e": {"Ca": 1.36, "Pt": -2.75, "Al": 0.72}, "charges_of_unlike_sites_e": {"Al1": 1.29, "Al2": 0.14}, "mean_basin_volumes_Å3": {"Ca": 14.9, "Pt": 38.2, "Al": 19.9}}, "ground_state": {"method": "r²SCAN", "program": "our DFT code", "energy_above_hull_meV_per_atom": 1, "magnetic_order": "none"}, "run_times": {"this_property": ["Our DFT code, r²SCAN single point with Bader charges (28 atoms, 140 k-points): 36 s on 16 vCPUs (Intel Xeon)."]}}